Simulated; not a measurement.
{"formula": "Ni3Pt", "space_group": "P4/mmm", "property": "optical response and colour of a metal", "method": {"name": "r²SCAN", "program": "dft", "known_error": "In our tests on 21 metals, its reflectance near 633 nm missed the measured one by 4 percentage points in the median, but by 19 to 28 in copper, TiN and AuAl₂, and in an earlier test by 38 in VN."}, "notes": ["The spectrum is that of independent particles, without local fields or spin–orbit coupling. The free electrons' damping isn't calculated, but taken as 0.1 eV. The transitions between bands are smeared by 0.1 eV, and their lifetimes, which would smooth peaks and dips, are left out.", "A reflectance is a flat surface's at normal incidence, and the colour is that of its mirror reflection in daylight. They and ε are means over polarisations. The film is free-standing and has that mean ε, and the sunlight is AM1.5G. The sphere is far smaller than the wavelength, and a value for a range is a mean over photon energy.", "These are the figures of the magnetic order that is given, and can change much with that order. The plasma energy and colour can be far off if the moments are false.", "The lowest plasmon is taken as the first energy at which ε₁ rises through zero with an ε₂ under 2, or under 5 if that zero is sharp.", "The remaining notes are on the crystal's structure and ground state.", "r²SCAN can give a metal moments that are too large, or that the real one lacks, and can choose the wrong order."], "structure": {"cell": {"a": 2.628, "c": 6.896}, "sites": [["Ni", "1a", 0, 0, 0], ["Ni", "2h", 0.5, 0.5, 0.2318], ["Pt", "1b", 0, 0, 0.5]], "relaxed_in": "r²SCAN", "starting_structure": "a calculated one from the Alexandria database"}, "values": {"unscreened_plasma_energy_of_free_electrons_eV": 6.96, "least_unscreened_plasma_energy_over_polarisations_eV": 6.34, "polarisation_of_plasmon_and_onset": "across c", "lowest_plasmon_eV": null, "interband_onset_eV": null, "reflectance_percent": {"450 nm": 67, "550 nm": 68, "633 nm": 72, "650 nm": 73}, "permittivity_at_633_nm": {"ε1": -17, "ε2": 21}, "interband_ε2": {"0.5 eV": 63, "0.75 eV": 37, "1 eV": 37, "1.25 eV": 38, "1.5 eV": 33, "2 eV": 19, "3 eV": 11, "5 eV": 5.4}, "plasmonic_quality_−ε1/ε2_at_633_nm": 0.8, "colour_CIELAB": {"L*": 86, "a*": 1, "b*": 2, "C*": 2}, "sunlight_absorbed_by_an_opaque_piece_percent": 26, "daylight_through_a_10_nm_film_percent": 20, "width_of_hyperbolic_range_eV": 0.0, "absorption_of_a_small_sphere_in_water_um2_per_um3": {"400 to 700 nm": 14, "700 to 1350 nm": 3.0}, "mean_interband_ε2_from_800_to_2500_nm": 39}, "ground_state": {"method": "r²SCAN", "program": "dft", "energy_above_hull_meV_per_atom": 69, "magnetic_order": "ferromagnetic"}, "notes_on_the_results": {"notes": ["The free electrons' plasma energy is 6.96 eV (7.3 across c and 6.3 along c). The plasmon is given for light polarised across c, where the crystal conducts best. That polarisation's ε₁ first rises through zero at 8.23 eV, but with an ε₂ of 3.2 that is too damped to count as a plasmon. With such a loss a zero counts only if its width is under a fifth of its energy, and this one's width is 5.78 eV. That polarisation has no plasmon up to 24 eV.", "For light polarised across c, the ε₂ of the transitions between bands is already over 1 at 0.3 eV, the lowest energy that is looked at, so no onset is given.", "The absorption of a small sphere of it in water has no strong, clear peak between 0.5 and 5 eV, but rises to 91 μm² per μm³ by 5 eV. The sphere's plasmon needs ε₁ near −3.5 and a small ε₂.", "From 7.85 eV to 8 eV, the highest that is looked at, ε₁ is negative for one polarisation and positive for another. But to count as hyperbolic it has to be larger in size than ε₂ in both, and no such range is 0.05 eV wide. Within that stretch it comes nearest at 7.99 eV, where ε is −0.19 + 3.2i across c and 0.16 + 3.4i along c.", "The remaining notes are on the crystal's structure and ground state.", "The crystal lies 69 meV per atom above another structure of this formula, one from the Materials Project in space group Pm-3m."]}, "run_times": {"this_property": ["r²SCAN single point with independent-particle optics (4 atoms, 4,332 k-points, 2,166-point k-mesh for the optics, 76 bands, k·p interpolation between the k-points, spin-polarised): 1.9 min on 4 vCPUs (AMD EPYC)."]}}